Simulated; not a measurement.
{"material": "Pmc2₁ AlGaN₂(010) on Fm-3m TaC(100)", "what": "A dielectric film's permittivity, and the inverse capacitance of its ideal interface, calculated in r²SCAN+rVV10", "check_against_measurements": "The interface capacitance from this method failed its check against measurements, so it is only an ideal, abrupt interface's and shouldn't be taken for a real device's. On six measured capacitors it did worse than guessing, being about 60 m²/F too low for two of amorphous Al₂O₃, for which sapphire stood in, and from 7 too low to 9 too high for the others. The permittivities were far better than guessing, but also missed the bars that were set beforehand: the static one through a few crystals with soft modes, and the electronic one narrowly.", "cell": {"method": "Both lattices are from r²SCAN+rVV10 in VASP, and the electrode is strained to fit the film. This is the pair's smallest fit, whose faces needn't be those that would grow. The learned potential PET-MAD, with D3's dispersion, relaxed 32 placings and chose the endings and how the two lie. r²SCAN+rVV10 in our DFT code then relaxed the stack to 0.01 eV/Å, within any symmetry that it nearly had, and with the electrode's last 3 Å held where that potential left it. The DFT runs have no spin. It wasn't searched for unstable modes, and nothing tests whether the two would react.", "film": {"bulk_lattice_lengths_A": [3.141, 5.435, 5.088], "atoms": 96, "thickness_between_outer_atoms_A": 19.9, "plane_at_the_interface_before_relaxing": "3 N and 3 Ga"}, "electrode": {"bulk_lattice_lengths_A": [4.455, 4.455, 4.455], "atoms": 50, "thickness_between_outer_atoms_A": 9.3, "plane_at_the_interface_before_relaxing": "5 Ta and 5 C", "strain_in_the_plane": "−0.3% and −3.1%"}, "shortest_distance_across": "2.16 Å, from the electrode's Ta to the film's N"}, "warnings": ["The film is one ordered cell that stands in for an alloy, and its face is named on that cell's axes."], "definitions": "The permittivity is along the film's normal. For a film of thickness t, 1/C per area is t/(ε ε₀) plus this one interface's inverse capacitance, and a capacitor's other interface adds its own. t counts from where the film would begin if all its atoms had the density of its middle, and each Å by which that plane is moved into the film adds 11.29/ε m²/F. A negative value only means that the film acts thinner than t. The added oxide thickness is the same quantity in Å of SiO₂. The electrode's imperfect screening is included. A small part of that, the Fermi level's rise within its bands, was worked out from its levels outside the program. Here t counts from 1.22 Å above the electrode's highest atom. Our DFT code's own output counts t from the input's dielectric_boundary, midway between the two sides, and lacks that small part, so it prints another value.", "with_relaxed_ions": {"method": "r²SCAN+rVV10, on 8×2 k-points with 0.15 eV of Gaussian smearing. A charged sheet over the film draws in 3×10¹² electrons per cm², and the values come from a straight line through the potential's change in the film. The ions relax in its field, at 0 K, with the film free along its normal and in shear but clamped in its plane. Constant forces cancel those that the first relaxation left.", "program": "Our DFT code (PAW, 500 eV)", "known_error": "The permittivity was a median of 4% from measurements at room temperature, on 39 crystals, but four of the five measured above 30 came out 18 to 110% too high. The inverse capacitance failed its check, and in trials on about 40 stacks a thicker film, a tighter relaxation or an electrode's finer k-mesh moved it by up to 0.8 m²/F, but for one that then fell into another structure.", "warnings": ["Some of these results are doubtful; see the notes after them."], "errors_from_the_lines_bend_and_any_leak_alone": {"permittivity": 0.2, "inverse_capacitance_m2_per_F": 0.3}, "static_permittivity": 8.77, "inverse_interface_capacitance_m2_per_F": -1.7, "added_oxide_thickness_A": -0.6, "notes_on_the_results": {"warnings": ["The gate stack's results may be far off because 0.3% of the carriers leaked into the film. Try fewer carriers or a smaller smearing width. If the film atoms closest to the channel are conducting, move dielectric_boundary past them.", "The gate stack's results may be inaccurate because the permittivity varies by 1.9% near the middle of the film. Use a thicker film of one material."]}}, "with_frozen_ions": {"method": "r²SCAN+rVV10, on 8×2 k-points with 0.15 eV of Gaussian smearing. A charged sheet over the film draws in 3×10¹² electrons per cm², and the values come from a straight line through the potential's change in the film. The ions are frozen.", "program": "Our DFT code (PAW, 500 eV)", "known_error": "The permittivity was 5% too high on average, against 36 measured crystals. This inverse capacitance wasn't compared with measurements. A k-mesh twice as fine moved it by up to 0.3 m²/F on ten electrodes. VASP repeated it within 0.5 on five of the six stacks that had a value in both codes.", "warnings": ["Some of these results are doubtful; see the notes after them."], "errors_from_the_lines_bend_and_any_leak_alone": {"permittivity": 0.06, "inverse_capacitance_m2_per_F": 0.3}, "electronic_permittivity": 4.76, "inverse_interface_capacitance_m2_per_F": -1.3, "added_oxide_thickness_A": -0.5, "notes_on_the_results": {"warnings": ["The gate stack's results may be far off because 0.4% of the carriers leaked into the film. Try fewer carriers or a smaller smearing width. If the film atoms closest to the channel are conducting, move dielectric_boundary past them.", "The gate stack's results may be inaccurate because the permittivity varies by 1.2% near the middle of the film. Use a thicker film of one material."]}}, "bulk_crystal": {"method": "The dielectric response of the film's bulk crystal in r²SCAN+rVV10, along the film's normal, at 0 K and in a fixed cell", "program": "our DFT code", "known_error": "Against measurements, the electronic value was 5% too high on average (41 crystals). The static one was a median of 5% off (43), but up to 60% too high where a mode is soft, and over three times too high in rutile.", "pressure_at_this_lattice_GPa": -0.4, "static_permittivity": 8.62, "electronic_permittivity": 4.74}, "structure": {"about": "As relaxed above. The first 96 atoms are the film's.", "cell_in_the_plane_A": [[3.141, 0.0], [0.0, 15.263]], "symbols": "Ga N Al N N Al N Ga Ga N Al N N Al N Ga Ga N Al N N Al N Ga Ga N Al N N Al N Ga Ga N Al N N Al N Ga Ga N Al N N Al N Ga Ga N Al N N Al N Ga Ga N Al N N Al N Ga Ga N Al N N Al N Ga Ga N Al N N Al N Ga Ga N Al N N Al N Ga Ga N Al N N Al N Ga Ta C Ta C Ta C Ta C Ta C Ta C Ta C Ta C Ta C Ta C Ta C Ta C Ta C Ta C Ta C Ta C Ta C Ta C Ta C Ta C Ta C Ta C Ta C Ta C Ta C", "positions_A": "3.14 0.18 37.07; 0.00 1.97 37.27; 1.57 2.54 36.52; 1.57 4.44 36.41; 1.57 1.92 34.67; 1.57 0.04 34.59; 3.14 4.52 33.76; 3.14 2.56 33.75; 0.00 0.03 31.89; 0.00 1.98 31.88; 1.57 2.56 31.01; 1.57 4.46 30.98; 1.57 1.91 29.24; 1.57 0.02 29.19; 0.00 4.53 28.34; 0.00 2.57 28.31; 0.00 0.02 26.46; 0.00 1.98 26.45; 1.57 2.56 25.58; 1.57 4.45 25.56; 1.57 1.91 23.82; 1.57 0.02 23.74; 0.00 4.52 22.93; 0.00 2.56 22.89; 3.14 15.27 20.98; 0.00 1.97 21.04; 1.57 2.56 20.19; 1.57 4.44 20.15; 1.57 1.97 18.41; 1.57 0.08 18.23; 3.14 4.74 17.45; 3.14 2.69 17.47; 3.14 5.27 37.08; 0.00 7.06 37.27; 1.57 7.63 36.52; 1.57 9.53 36.40; 1.57 7.01 34.67; 1.57 5.12 34.59; 3.14 9.61 33.75; 3.14 7.65 33.75; 0.00 5.12 31.90; 0.00 7.07 31.88; 1.57 7.65 31.01; 1.57 9.55 30.96; 1.57 7.00 29.25; 1.57 5.11 29.21; 0.00 9.62 28.32; 0.00 7.66 28.32; 0.00 5.11 26.49; 0.00 7.07 26.47; 1.57 7.66 25.60; 1.57 9.55 25.53; 1.57 7.00 23.84; 1.57 5.11 23.79; 0.00 9.63 22.88; 0.00 7.67 22.93; 3.14 5.11 21.07; 0.00 7.08 21.09; 1.57 7.68 20.26; 1.57 9.55 20.06; 1.57 6.96 18.55; 1.57 5.11 18.38; 3.14 9.37 17.39; 0.00 7.50 17.68; 3.14 10.35 37.07; 0.00 12.15 37.27; 1.57 12.72 36.51; 1.57 14.61 36.40; 1.57 12.09 34.66; 1.57 10.21 34.59; 3.14 14.70 33.75; 3.14 12.73 33.74; 0.00 10.21 31.89; 0.00 12.16 31.87; 1.57 12.74 31.00; 1.57 14.63 30.96; 1.57 12.09 29.23; 1.57 10.20 29.20; 0.00 14.70 28.32; 0.00 12.75 28.29; 0.00 10.20 26.47; 0.00 12.16 26.43; 1.57 12.74 25.55; 1.57 14.63 25.52; 1.57 12.09 23.78; 1.57 10.20 23.75; 0.00 14.70 22.85; 0.00 12.75 22.84; 3.14 10.20 21.00; 0.00 12.16 20.97; 1.57 12.73 20.10; 1.57 14.63 20.02; 1.57 12.00 18.32; 1.57 10.06 18.19; 3.14 14.69 17.38; 0.00 12.76 17.47; 3.14 14.69 6.24; 1.57 13.16 6.00; 1.57 13.16 8.39; 3.14 14.69 8.31; 3.14 14.68 10.53; 1.57 13.15 10.60; 1.57 13.22 12.82; 3.14 14.68 12.81; 3.14 14.69 15.22; 1.57 13.16 15.07; 3.14 11.64 6.24; 1.57 10.11 6.00; 1.57 10.11 8.39; 3.14 11.63 8.31; 3.14 11.64 10.56; 1.57 10.10 10.59; 1.57 10.04 12.80; 3.14 11.64 12.80; 3.14 11.63 14.89; 1.57 10.16 15.04; 3.14 8.59 6.24; 1.57 7.06 6.00; 1.57 7.05 8.39; 3.14 8.58 8.31; 3.14 8.56 10.58; 1.57 7.05 10.65; 1.57 7.05 13.02; 3.14 8.56 12.87; 3.14 8.67 15.16; 1.57 7.04 15.31; 3.14 5.53 6.24; 1.57 4.01 6.00; 1.57 4.00 8.39; 3.14 5.53 8.31; 3.14 5.55 10.55; 1.57 4.01 10.59; 1.57 4.05 12.82; 3.14 5.54 12.90; 3.14 5.43 15.32; 1.57 3.95 15.05; 3.14 2.48 6.24; 1.57 0.95 6.00; 1.57 0.95 8.39; 3.14 2.48 8.31; 3.14 2.49 10.57; 1.57 0.96 10.57; 1.57 0.89 12.78; 3.14 2.48 12.76; 3.14 2.42 14.86; 1.57 0.93 15.06"}, "run_times": ["structure search with the learned potential PET-MAD and D3 (146 atoms): 232 s on 16 vCPUs (AMD EPYC).", "r²SCAN+rVV10 relaxation of the stack in our DFT code (146 atoms): 472 s on 16 vCPUs (AMD EPYC).", "r²SCAN+rVV10 gating of the stack with frozen ions in our DFT code (146 atoms): 600 s on 16 vCPUs (AMD EPYC).", "r²SCAN+rVV10 gating of the stack with relaxed ions in our DFT code (146 atoms): 1,268 s on 32 vCPUs (AMD EPYC).", "r²SCAN+rVV10 dielectric response of the bulk crystal in our DFT code (8 atoms): 27 s on 16 vCPUs (AMD EPYC)."]}